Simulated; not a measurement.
{"film": "amorphous In–Ga oxide (In:Ga = 2:1)", "defect": "one added H", "method": "Plane-wave PAW DFT in VASP 6.6.1, with the potentials In_d, Ga_d_GW, Zn, O and H, at 450 eV, in a periodic amorphous cell of about 72 metal atoms, made self-consistent at the one k-point (¼, ¼, ¼). Each run begins with a rough one in PBEsol, which in a charged cell gives a BRMIX warning, as it starts from neutral atoms. Every run is a single point at a structure that r²SCAN relaxed in our DFT code, in a cell that a learned potential had quenched. A defect's structure is a minimum from a search about one site. It needn't be the lowest there, nor its charge the stable one. The cell has one defect for about 100 O, and a uniform background cancels any charge. Its O are matched to the perfect film's by the least movement, which also names any vacant site, and a distance from the defect is from the nearest of that site and its H. The O K edge is the absorption of X-rays by one O's 1s electron, in the dipole approximation, as the mean of three polarisations. The cell is made self-consistent, without spin, with a whole 1s electron or half of one taken from that O and from the cell, in the meta-GGA r²SCAN or LAK. With that density held, the empty levels are found at four special k-points. A line's energy is its level, plus the cost in total energy of the whole hole in the same functional, plus one constant for each method, which puts crystalline ZnO's highest peak at 537.6 eV, the median of seven published spectra, which span 1.1 eV. Lines are Gaussians, 1 eV wide at half height, and there are no vibrations or excitations of a second electron. Everything is for 528 to 548 eV. The edge is where the cross-section first reaches 0.25 Mb, the mean energy is weighted by it, and a peak is a maximum that stands out by 3% of the highest. An initial-state shift is the depth of r²SCAN's 1s level with no hole, less the mean in the perfect cell. For that, the levels of the half of the atoms that lie furthest from the defect are aligned with the perfect cell's. The O is the hydroxyl's, or at a vacancy the one within 4 Å whose level the vacancy changes most, up or down. It's compared with the O at the same site of the perfect film. A film's spectrum would be the mean over all its O. The initial-state shifts aren't corrected for the charged defect's periodic images or background. In, Ga and Zn count as bonded to O within 2.65, 2.35 and 2.5 Å, and to H within 2.45, 2.2 and 2.25, and H to O within 1.3.", "film's_making": "The film is modelled by 8 cubic, periodic and stoichiometric cells of 180 atoms, with no surface and no hydrogen of their own. A learned potential cooled each from a melt, at 10 K/ps from 1,900 to 700 K, at no pressure. r²SCAN relaxed the cells to zero pressure, though a cube keeps a shear stress of about 1 GPa, and aged them: it put a vacancy (neutral, and +2) or a proton at each O, or a hydride beside each metal atom, relaxed, undid that and relaxed again, and kept any form that was over 0.04 eV lower with no O–O or metal–metal bond. A wider search can still find lower ones. A sputtered or ALD film isn't made so, and its structure may differ.", "known_errors": "At three sites in r²SCAN with a whole hole, a 3×3×3 mesh in place of the four k-points changed the cross-section by 1% on average, and moved the edge and peaks by at most 0.1 eV, though a faint peak can come or go. No larger cell was tried, and no second code has repeated a spectrum.", "lab_check": "Six measured peaks of crystalline β-Ga₂O₃, In₂O₃ and Mg(OH)₂ were compared with our nearest ones. On the scale that we had fixed beforehand, from the highest peaks of ZnO and MgO, r²SCAN's with a whole hole were 1.0 eV off on average, or 30% of the peaks' spacing, which misses our bar of 15%. That matched different peaks of MgO, so after seeing the spectra we set the scale here on ZnO alone. On it the miss is 0.5 eV (15%) with a whole hole in either functional, which is no fresh test. Half a hole does as well on the oxides, but gives no separate first peak in the hydroxide. The heights weren't checked, and we found no measured spectrum of a film like these or of a defect.", "series": "O K edges: added H atoms in amorphous In–Ga oxide (In:Ga = 2:1)", "cell": {"name": "cell 8, site 142", "atoms_with_no_defect": "In48 Ga24 O108", "side_Å": 13.11, "film's_density_g/cm³": 6.44}, "charge": "+1", "hydrogen_is": "a hydroxyl", "atoms_within_4_Å_of_the_defect_or_described_below,_by_their_numbers_in_this_cell,_xyz_in_Å": "H 180: 0.00 0.00 0.00; O 95: 0.83 0.04 0.55; O 165: -1.02 -0.17 -1.46; O 115: -1.25 -1.60 1.06; In 42: 0.81 -2.04 0.97; O 137: -0.01 2.40 0.14; In 14: 1.86 1.25 -0.93; In 39: 0.14 1.62 2.13; Ga 61: -2.29 -1.40 -0.45; Ga 70: 0.17 -0.40 -2.90; In 44: -1.31 2.07 -1.69; O 122: 1.99 -0.61 -2.21; O 88: 0.61 1.56 -2.65; O 117: -3.36 0.06 -0.03; O 170: 0.30 -3.27 -0.87; O 142: -0.08 -0.29 3.39; O 93: -2.00 1.24 2.64; O 151: 2.82 -2.26 0.00; In 20: -2.08 -0.91 2.87; O 156: 3.62 0.94 0.18; In 1: -3.21 1.99 1.14; O 150: 2.22 1.87 2.69", "O": "atom 95", "is": "a hydroxyl's O", "neighbours_(and_how_many_O_each_metal_has)": "In at 2.12 Å (6 O), In at 2.17 Å (6 O), In at 2.34 Å (6 O); H at 0.998 Å", "from_the_defect_Å": 1.0, "in_the_perfect_film": "In at 2.08 Å (6 O), In at 2.12 Å (6 O), In at 2.19 Å (6 O)", "moved_from_there_Å": 0.76, "initial-state_shift_in_r²SCAN_eV": 0.91, "of_which_the_change_from_the_perfect_film_eV": 1.21, "absorption_in_the_perfect_film": {"cross-section_in_Mb_at_every_0.5_eV_from_528_eV": {"r²SCAN, whole hole": "0.00 0.00 0.00 0.00 0.01 0.05 0.17 0.39 0.72 0.98 1.00 0.88 0.69 0.50 0.44 0.44 0.43 0.43 0.45 0.52 0.61 0.75 0.84 0.82 0.78 0.73 0.67 0.59 0.48 0.40 0.39 0.33 0.25 0.23 0.25 0.30 0.33 0.33 0.37 0.41 0.37", "r²SCAN, half a hole": "0.00 0.00 0.00 0.01 0.04 0.11 0.23 0.45 0.74 1.00 1.14 1.05 0.80 0.61 0.55 0.53 0.49 0.47 0.51 0.58 0.69 0.83 0.88 0.89 0.93 0.96 0.95 0.78 0.60 0.56 0.48 0.35 0.30 0.30 0.33 0.35 0.35 0.40 0.46 0.44 0.37", "LAK, whole hole": "0.00 0.00 0.00 0.00 0.02 0.06 0.18 0.41 0.72 0.96 0.98 0.87 0.68 0.49 0.44 0.43 0.41 0.40 0.43 0.49 0.58 0.71 0.80 0.78 0.74 0.70 0.65 0.58 0.48 0.40 0.39 0.33 0.25 0.23 0.26 0.30 0.33 0.34 0.37 0.40 0.36"}, "peaks_in_eV_(and_Mb)": {"r²SCAN, whole hole": "532.7 (1.02), 539.1 (0.84), 547.5 (0.41)", "r²SCAN, half a hole": "533.1 (1.15), 540.7 (0.97), 547.1 (0.46)", "LAK, whole hole": "532.8 (1.00), 539.1 (0.80), 547.4 (0.40)"}, "edge_eV": {"r²SCAN, whole hole": 531.22, "r²SCAN, half a hole": 531.05, "LAK, whole hole": 531.18}, "mean_energy_eV": {"r²SCAN, whole hole": 538.4, "r²SCAN, half a hole": 538.47, "LAK, whole hole": 538.39}}, "absorption_with_the_defect": {"cross-section_in_Mb_at_every_0.5_eV_from_528_eV": {"r²SCAN, whole hole": "0.00 0.00 0.00 0.00 0.00 0.00 0.00 0.00 0.01 0.04 0.15 0.35 0.62 0.76 0.74 0.66 0.66 0.92 1.12 1.06 1.09 1.13 1.14 1.02 0.86 0.76 0.66 0.57 0.50 0.45 0.41 0.35 0.32 0.34 0.40 0.42 0.41 0.39 0.41 0.41 0.36", "r²SCAN, half a hole": "0.00 0.00 0.00 0.00 0.00 0.00 0.00 0.01 0.03 0.09 0.19 0.37 0.58 0.73 0.77 0.62 0.50 0.55 0.69 0.81 0.85 0.89 1.08 1.33 1.43 1.29 1.11 0.93 0.78 0.68 0.57 0.45 0.42 0.45 0.47 0.47 0.46 0.49 0.52 0.46 0.40", "LAK, whole hole": "0.00 0.00 0.00 0.00 0.00 0.00 0.00 0.00 0.01 0.03 0.12 0.30 0.56 0.73 0.76 0.71 0.69 0.93 1.16 1.06 1.04 1.10 1.11 1.01 0.82 0.71 0.64 0.56 0.49 0.44 0.41 0.37 0.33 0.33 0.38 0.41 0.41 0.39 0.40 0.40 0.37"}, "peaks_in_eV_(and_Mb)": {"r²SCAN, whole hole": "534.6 (0.76), 537.0 (1.12), 538.8 (1.14), 545.6 (0.43)", "r²SCAN, half a hole": "534.8 (0.78), 539.9 (1.43), 546.9 (0.52)", "LAK, whole hole": "534.9 (0.76), 537.0 (1.16), 538.9 (1.12), 545.7 (0.42)"}, "edge_eV": {"r²SCAN, whole hole": 533.28, "r²SCAN, half a hole": 533.19, "LAK, whole hole": 533.38}, "mean_energy_eV": {"r²SCAN, whole hole": 539.51, "r²SCAN, half a hole": 540.07, "LAK, whole hole": 539.53}}, "change_from_the_perfect_film_eV": {"edge": {"r²SCAN, whole hole": 2.06, "r²SCAN, half a hole": 2.14, "LAK, whole hole": 2.21}, "mean energy": {"r²SCAN, whole hole": 1.11, "r²SCAN, half a hole": 1.6, "LAK, whole hole": 1.14}}, "run_times": ["r²SCAN ground state, with core levels and field gradients, in VASP, 2 runs (180 to 181 atoms): 558 to 670 s each on 16 vCPUs (Intel Xeon).", "r²SCAN single point with a core hole, and its absorption at that density, in VASP, 2 runs (180 to 181 atoms): 2,706 to 3,238 s each on 16 vCPUs (AMD EPYC, Intel Xeon).", "r²SCAN single point with half a core hole, and its absorption at that density, in VASP, 2 runs (180 to 181 atoms): 2,830 to 3,316 s each on 16 vCPUs (AMD EPYC).", "LAK single point with a core hole, and its absorption at that density, in VASP, 2 runs (180 to 181 atoms): 1,719 to 3,234 s each on 16 vCPUs (AMD EPYC).", "LAK ground state, with core levels and field gradients, in VASP, 2 runs (180 to 181 atoms): 780 to 985 s each on 16 vCPUs (AMD EPYC, Intel Xeon)."]}